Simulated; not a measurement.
{"formula": "BaAgScTe3", "space_group": "Cmcm", "property": "refractive index and optical absorption", "method": {"name": "r²SCAN+rVV10 by independent particles, moved to HSE06's gap, without excitons, local fields, phonons or spin–orbit coupling", "program": "dft", "known_error": "In our tests on 54 crystals with direct gaps over 1.2 eV, it missed the refractive index measured below the gap by 3% on average, while Abbe numbers were about a quarter too high, and absorption near the edge was often only half the measured."}, "notes": ["If p, d or f levels of Te form a band edge, spin–orbit coupling mixes them, which can brighten a weak or forbidden transition, though not one that parity forbids, and can shrink the spread between polarisations.", "The onsets share the error of HSE06's gap. In our tests on 80 compounds of Cu or Ag, HSE06 missed the measured gap by 0.35 eV on average, and was usually too narrow.", "The remaining notes are on the crystal's structure and ground state.", "r²SCAN+rVV10 puts Cu's and Ag's filled d levels too high, so such a compound's gap is typically 0.6 to 1.1 eV too narrow, and can close.", "With spin–orbit coupling a gap in r²SCAN+rVV10 is usually too narrow, so it needn't be nearer the real one than the gap without."], "caution": "Some of these results are doubtful; see the notes after them.", "structure": {"cell": {"a": 4.415, "b": 14.772, "c": 11.149}, "sites": [["Ag", "4c", 0, 0.4648, 0.25], ["Ba", "4c", 0, 0.7575, 0.25], ["Sc", "4a", 0, 0, 0], ["Te", "4c", 0, 0.0768, 0.25], ["Te", "8f", 0, 0.3653, 0.0419]], "relaxed_in": "r²SCAN+rVV10", "starting_structure": "a calculated one, made by putting other elements into a structure from the Materials Project or the Crystallography Open Database and relaxing it with the learned potential PET-OMat"}, "values": {"refractive_index_at_long_wavelengths": 2.97, "electronic_permittivity": 8.81, "refractive_index_at_589_nm": 3.62, "refractive_index_at_589_nm_by_polarisation": {"along a": 3.54, "along b": 3.38, "along c": 3.94}, "birefringence_at_long_wavelengths": 0.153, "birefringence_at_589_nm": 0.559, "abbe_number": null, "onset_of_direct_absorption_at_1_per_μm_eV": 1.41, "onset_above_band_gap_eV": 0.37, "onset_of_direct_absorption_at_10_per_μm_eV": 2.25, "direct_absorption_at_589_nm_per_μm": 5.2, "efficiency_of_an_ideal_solar_cell_0.5_μm_thick_by_direct_absorption_percent": 20.6}, "ground_state": {"method": "r²SCAN+rVV10", "program": "dft", "energy_above_hull_meV_per_atom": 21, "magnetic_order": "none"}, "notes_on_the_results": {"notes": ["Every transition is moved up by 0.51 eV, which makes the least direct gap 1.37 eV, as in HSE06. The band gap in HSE06 is 1.05 eV, and without phonons nothing is absorbed between the two.", "The transition across r²SCAN+rVV10's least direct gap, at Γ, is weak: its Kane energy 2|p|²/m is 0.43 eV, as a mean over polarisations (1.3 along a, 0.00 along b and 0.00 along c). The first transition at that point whose mean Kane energy is 1 eV or more lies 0.93 eV higher.", "Some polarisation reaches 1 per μm at 1.38 eV, and at 1.94 eV all of them do, a spread of 0.56 eV. By axis, it is first reached at 1.38 eV along a, 1.74 eV along b and 1.94 eV along c.", "Up to 8 eV, the mean ε₂, smoothed by 0.1 eV, has peaks of 10 at 3.1 eV and 11 at 4.6 eV.", "Light of 589 nm lies above the direct gap, so the index there is the real part of a complex one, which we haven't tested and which can change fast with the wavelength. The mean index rises by 0.2625 from 656 to 486 nm, for an Abbe number of 10.0, which doesn't count, since the crystal absorbs at or near those wavelengths.", "Sunlight (AM1.5G) offers 45.9 mA/cm² above the band gap of 1.05 eV, of which a film 500 nm thick on a mirror, with no reflection at its front, absorbs 30.1 by direct transitions. With only the radiative loss of a perfect absorber with that gap, a film's efficiency would be 20.6%. With so indirect a gap a real film also absorbs with a phonon's help, as silicon does, and could be far more efficient.", "Spin–orbit coupling, which is left out, narrows the least direct gap by 0.25 eV, and may move the onsets by as much. The absorption at 589 nm could then be much stronger.", "The remaining notes are on the crystal's structure and ground state.", "The crystal lies 21 meV per atom above another structure of this formula, one from OQMD in space group Pnma."]}, "run_times": {"this_property": ["HSE06 single point with band energies (12 atoms, 48 k-points, bands at 1 k-point): 17 s on 16 vCPUs (AMD EPYC).", "HSE06 single point (12 atoms, 48 k-points): 17 s on 16 vCPUs (AMD EPYC).", "r²SCAN+rVV10 single point with independent-particle optics (12 atoms, 96 k-points, 172 bands, k·p interpolation between the k-points): 96 s on 4 vCPUs (AMD EPYC).", "r²SCAN+rVV10 single point with independent-particle optics (12 atoms, 96 k-points, 1 k-point for the optics, 40 empty bands): 35 s on 4 vCPUs (AMD EPYC).", "Together these used 18 vCPU-minutes."]}}